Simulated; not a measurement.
{"formula": "HgZn2Se3", "space_group": "Cc", "property": "second-order optical susceptibility", "method": {"name": "r²SCAN perturbation theory to third order, for the electrons at low frequency with the ions held, on the structure from r²SCAN+rVV10", "program": "The DFT code, with our own scripts for the figures over directions", "known_error": "In our tests on CdTe, ZnGeP₂, GaAs and ZnO, whose gaps in r²SCAN are under 1.5 eV, the largest entries were 1.2, 1.2, 1.35 and 3.2 times those measured with infrared light (ZnO's by Zu et al., arXiv:2304.14532), and a smaller entry was far rougher."}, "notes": ["The response has local fields but no excitons, and keeps r²SCAN's own gap, which is about 0.9 eV on its k-mesh, though a mesh can miss the band edges.", "d is half of χ⁽²⁾, in Voigt's notation with x along a, y along b and z normal to both. Symmetry, and Kleinman's at low frequency, gives the entries that aren't listed, and all change sign in the inverted crystal.", "A powder's d is Kurtz and Perry's root mean square over orientations, which ignores phase matching. The largest d is a size, without its sign.", "The tests that give the known error had no compound of Hg.", "The values leave out spin–orbit coupling.", "The remaining notes are on the crystal's structure and ground state.", "Without spin–orbit coupling, a narrow gap in r²SCAN+rVV10 of a compound of Sb, Te, Hg or Tl can be too wide as well as too narrow.", "With spin–orbit coupling a gap in r²SCAN+rVV10 is usually too narrow, so it needn't be nearer the real one than the gap without."], "values": {"powder_d_pm_per_V": 49.9, "largest_d_with_pump_and_harmonic_polarised_alike_pm_per_V": 70.4, "light_polarised_for_that_d": "at θ = 71° from z and φ = 0° from x", "d_pm_per_V": {"d33": 67.1, "d11": -51.1, "d12": 47.7, "d31": -34.1, "d32": -33.9, "d13": 0.62}, "refractive_indices_for_light_polarised": {"at θ = 36° from z and φ = 180° from x": 2.772, "along b": 2.792, "at θ = 54° from z and φ = 0° from x": 2.815}, "miller_ratio_pm_per_V": 0.159}, "structure": {"cell": {"a": 7.094, "b": 12.335, "c": 7.073, "beta": 109.09}, "sites": [["Hg", "4a", 0, 0.0873, 0], ["Zn", "4a", 0.0025, 0.417, 0.0037], ["Zn", "4a", 0.0034, 0.2545, 0.5056], ["Se", "4a", 0.1055, 0.4184, 0.3698], ["Se", "4a", 0.1379, 0.2629, 0.8726], ["Se", "4a", 0.1405, 0.0947, 0.3961]], "relaxed_in": "r²SCAN+rVV10", "starting_structure": "a calculated one from the Alexandria database"}, "ground_state": {"method": "r²SCAN+rVV10", "program": "dft", "energy_above_hull_meV_per_atom": 15, "magnetic_order": "none"}, "notes_on_the_results": {"notes": ["Miller's ratio is the powder's d over the cube of the mean linear susceptibility. The run bounds its own numerical error at 0.02 pm/V in an entry of d."]}, "run_times": {"this_property": ["r²SCAN DFPT Raman tensors and χ⁽²⁾ with their ground state (12 atoms, 4×4×4 k-mesh, 6×6×6 k-mesh for the density and further k-points of its own for the field's response): 43 min on 16 vCPUs (AMD EPYC)."]}}